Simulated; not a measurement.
{"formula": "RhIn3", "space_group": "Cmcm", "property": "optical response and colour of a metal", "method": {"name": "r²SCAN", "program": "dft", "known_error": "In our tests on 21 metals, its reflectance near 633 nm missed the measured one by 4 percentage points in the median, but by 19 to 28 in copper, TiN and AuAl₂, and in an earlier test by 38 in VN."}, "notes": ["The spectrum is that of independent particles, without local fields or spin–orbit coupling. The free electrons' damping isn't calculated, but taken as 0.1 eV. The transitions between bands are smeared by 0.1 eV, and their lifetimes, which would smooth peaks and dips, are left out.", "A reflectance is a flat surface's at normal incidence, and the colour is that of its mirror reflection in daylight. They and ε are means over polarisations. The film is free-standing and has that mean ε, and the sunlight is AM1.5G. The sphere is far smaller than the wavelength, and a value for a range is a mean over photon energy. The dip is the lowest clear local minimum from 390 to 750 nm, and its place is only rough.", "The lowest plasmon is taken as the first energy at which ε₁ rises through zero with an ε₂ under 2, or under 5 if that zero is sharp. The strongest peak of energy loss can lie far higher. Over 8 eV ε₁ often grazes zero, so the plasmon can be many eV wide, and another zero could have counted. Its energy hasn't been tested against measurement."], "values": {"unscreened_plasma_energy_of_free_electrons_eV": 4.53, "least_unscreened_plasma_energy_over_polarisations_eV": 3.91, "polarisation_of_plasmon_and_onset": "along c", "lowest_plasmon_eV": 12.64, "interband_onset_eV": null, "reflectance_percent": {"450 nm": 58, "550 nm": 54, "633 nm": 53, "650 nm": 54}, "permittivity_at_633_nm": {"ε1": 2.4, "ε2": 21}, "dip_in_reflectance": {"wavelength_nm": 610, "reflectance_percent": 53}, "interband_ε2": {"0.5 eV": 41, "0.75 eV": 47, "1 eV": 36, "1.25 eV": 29, "1.5 eV": 31, "2 eV": 21, "3 eV": 19, "5 eV": 7.3}, "colour_CIELAB": {"L*": 79, "a*": -1, "b*": -3, "C*": 3}, "sunlight_absorbed_by_an_opaque_piece_percent": 40, "daylight_through_a_10_nm_film_percent": 18, "width_of_hyperbolic_range_eV": 0.0, "absorption_of_a_small_sphere_in_water_um2_per_um3": {"400 to 700 nm": 12, "700 to 1350 nm": 4.6}, "mean_interband_ε2_from_800_to_2500_nm": 37}, "structure": {"cell": {"a": 3.863, "b": 9.721, "c": 8.812}, "sites": [["Rh", "4c", 0, 0.2327, 0.25], ["In", "4c", 0, 0.9447, 0.25], ["In", "8f", 0, 0.3569, 0.5504]], "relaxed_in": "r²SCAN", "starting_structure": "a calculated one from the Alexandria database"}, "ground_state": {"method": "r²SCAN", "program": "dft", "energy_above_hull_meV_per_atom": 40, "magnetic_order": "none"}, "notes_on_the_results": {"notes": ["The free electrons' plasma energy is 4.53 eV (4.6 along a, 3.9 along b and 5.0 along c). The plasmon is given for light polarised along c, where the crystal conducts best. That polarisation's ε₁ first rises through zero at 1.84 eV, but with an ε₂ of 18 that is too damped to count as a plasmon. The lowest zero that is sharp, or has little loss, is the plasmon at 12.64 eV.", "Up to 8 eV, the mean ε₂ of the transitions between bands has local peaks of 47 at 0.8 eV and 26 at 2.4 eV. For light polarised along c, the ε₂ of the transitions between bands is already over 1 at 0.3 eV, the lowest energy that is looked at, so no onset is given. A clear window, in which it stays under 1 just above the plasmon, is looked for only where the plasmon lies under 5 eV.", "At 633 nm, depending on the polarisation, it reflects 55% along a, 53% along b and 51% along c, a contrast of 3 points by the unrounded values.", "The absorption of a small sphere of it in water has no strong, clear peak between 0.5 and 5 eV, but rises to 64 μm² per μm³ by 5 eV. The sphere's plasmon needs ε₁ near −3.5 and a small ε₂.", "From 0.75 eV to 1.93 eV, ε₁ is negative for one polarisation and positive for another, and that is the widest of several such stretches. But to count as hyperbolic it has to be larger in size than ε₂ in both, and no such range is 0.05 eV wide. Within that stretch it comes nearest at 1.07 eV, where ε is −13 + 44i along a, 14 + 29i along b and −14 + 30i along c.", "The remaining notes are on the crystal's structure and ground state.", "The crystal lies 40 meV per atom above another structure of this formula, one from the Materials Project in space group P4_2/mnm."]}, "run_times": {"this_property": ["r²SCAN single point with independent-particle optics (8 atoms, 384 k-points, 192-point k-mesh for the optics, 116 bands, k·p interpolation between the k-points): 63 s on 4 vCPUs (AMD EPYC)."]}}